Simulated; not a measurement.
{"material": "amorphous CaMgSi₂O₆", "defect": "Fe in place of Mg", "method": "These results are calculated by density functional theory, in the hybrid HSE06 unless a key names another functional. The film is modelled by 6 periodic cells, with no surface, which were chosen from 8 for a low energy, a wide gap and few dangling bonds. First the learned potential PET-MAD-S 1.6 quenched them from the melt at about 70 K/ps, with springs to keep hot anions from pairing. r²SCAN then aged each by keeping whichever of over 100 local disturbances lowered it, and r²SCAN+rVV10 relaxed it to zero stress. Plain r²SCAN then relaxed its atoms once more. Each site is a random Mg atom of a cell. The film only relaxes about the defect, and isn't melted or annealed with it, so an impurity that was there during growth may be bonded otherwise. Our plane-wave PAW DFT code relaxed each charge at fixed volume and spin, first in r²SCAN (500 eV) from distorted starts and from the neighbouring charges' structures, and then in HSE06 (450 eV) from the best of those, at the k-point (¼, ¼, ¼), with Γ too for the band edges. Spin–orbit coupling and zero-point motion are left out. Charged cells have Kumagai and Oba's correction, and vertical levels that of Gake et al., both in our own code, with the film's dielectric constants from perturbation theory in r²SCAN, at Γ in one to three of its cells.", "known_error": "In our tests, mostly on vacancies, H and main-group guests in oxides and nitrides, a site's thermodynamic level in HSE06 moved by 0.05 eV in VASP at the same structures (root mean square), by 0.2 in a cell four times as large, and by 0.2 with 60% more starts, which moved a mean of six sites by 0.1. Most hardly moved, and a few by 1 eV or more. Those starts moved HSE06's vertical levels by 0.4 eV, and formation energies in both HSE06 and r²SCAN by 0.2, apart from two sites in Si₃N₄. Where we compared them, HSE06's gaps of such cells lay from about 1.5 eV under measured ones (SiO₂ and AlN) to about 1 over (Nb₂O₅), so whether a level near an edge is in a real film's gap isn't settled.", "check_against_measurements": "In HSE06, eleven vertical levels in amorphous oxides were 0.9 eV from measured absorption, photoemission and detrapping energies (root mean square), which misses our bar of 0.6, though an absorption also has the attraction that these leave out. The error in a change was 1.2 eV, against 2.1 for predicting none. HSE06's thermodynamic levels in two silicate glasses failed against redox potentials in melts: under 80% of pairs were in order, and changes were worse than predicting none. A melt compensates each charge and these cells don't, and the errors follow the defect's charge, by about 1 eV for each unit.", "warnings": ["Some of these results are doubtful; see the notes after them."], "definitions": "A level is the Fermi level at which two relaxed charges are equal in energy, whatever barrier lies between them. A vertical level keeps the atoms of its first charge, and has no attraction between electron and hole. Each method's edges are its own highest filled and lowest empty levels of the same cell with nothing added. They can be tail states, and they and the film's own traps can lie on the miscoordinated atoms that a fast quench leaves. U is the level at which a charge gains an electron less that at which it loses one. It is given only at sites where every carrier is on or beside the defect, and the spin on the Fe changes in both steps with no bond between anions made or broken, so its mean needn't be the difference of the mean levels. A carrier counts as spread if under about half of it lies in a sphere of 15 atoms' volume. So small a cell can't hold a shallow, hydrogen-like state. A state with no unpaired electron is spin-restricted. Each method has its own state of each charge, which is the lowest that it found, except that one with a spread carrier has to be 0.7 eV lower to count, and one with a carrier trapped elsewhere 0.5 eV. Charges that weren't tried can be lower, as the film itself can trap further carriers. A bond is any contact within 0.45 Å of the covalent radii's sum that no third atom bridges at over 80°. Formation energies have the Fermi level at the method's own valence edge, and exchange atoms with bcc Fe and hcp Mg. They leave out what the glass itself gained, where undoing the defect shows a gain. If the Fe held all the change, its formal valence would be the charge plus 2. An atom's spin or share is that in its Voronoi cell.", "charges_tried": ["+2", "+1", "0", "−1"], "site": "1 of 6", "place_angstrom": [8.48, 2.64, 9.01], "bonds_of_the_Mg_that_was_there_in_r2scan": "O at 1.93, O at 2.01, O at 2.01, O at 2.08 Å", "the_host_cells_atoms_by_number_of_bonds_in_r2scan": {"Ca": {"5": 2, "6": 2, "7": 7}, "Mg": {"4": 4, "5": 6, "6": 1}, "O": {"2": 12, "3": 29, "4": 25}, "Si": {"4": 22}}, "structure_before_relaxing_made_from_the_r2scan_host": {"lattice_angstrom": [[11.088, 0.131, -0.085], [0.129, 11.319, 0.274], [-0.087, 0.275, 10.987]], "positions_angstrom": {"Ca1": [3.55, 4.2, 11.16], "Ca2": [10.19, 10.29, 3.05], "Ca3": [2.14, 5.8, 8.34], "Ca4": [7.09, 5.32, 0.61], "Ca5": [0.68, 6.58, 4.44], "Ca6": [4.04, 1.63, 4.41], "Ca7": [9.24, 4.04, 3.02], "Ca8": [6.58, 8.19, 8.03], "Ca9": [10.82, 4.39, 10.49], "Ca10": [1.36, 10.61, 5.41], "Ca11": [7.5, 6.01, 5.47], "Mg12": [8.61, 1.08, 4.94], "Mg13": [4.07, 0.89, 1.49], "Mg14": [10.12, 3.58, 6.65], "Mg15": [3.7, 0.8, 9.6], "Mg16": [6.88, 9.47, 4.71], "Mg17": [11.05, 7.93, 9.61], "Mg18": [2.26, 3.89, 5.56], "Mg19": [6.15, 11.35, 7.42], "Mg20": [6.15, 5.21, 8.29], "Mg21": [1.92, 6.35, 1.18], "O22": [0.32, 11.08, 10.92], "O23": [3.83, 9.48, 2.57], "O24": [5.33, 11.05, 9.26], "O25": [1.75, 3.79, 9.63], "O26": [8.08, 8.18, 5.86], "O27": [3.97, 3.16, 6.05], "O28": [4.72, 2.18, 10.77], "O29": [9.33, 4.92, 0.88], "O30": [1.63, 8.06, 8.79], "O31": [3.1, 2.04, 8.21], "O32": [5.7, 2.11, 7.76], "O33": [2.51, 10.45, 9.53], "O34": [9.66, 5.51, 6.28], "O35": [1.1, 3.61, 7.14], "O36": [9.23, 9.92, 1.18], "O37": [8.42, 2.19, 6.98], "O38": [10.67, 8.75, 4.89], "O39": [7.65, 10.29, 8.02], "O40": [9.48, 9.14, 9.67], "O41": [3.15, 6.47, 10.66], "O42": [10.15, 6.35, 2.86], "O43": [8.6, 10.43, 4.93], "O44": [5.76, 6.5, 9.9], "O45": [8.64, 7.35, 0.69], "O46": [5.45, 10.48, 0.9], "O47": [3.92, 8.08, 5.19], "O48": [6.99, 3.34, -1.19], "O49": [7.94, 6.31, 8.17], "O50": [4.31, 4.37, 8.48], "O51": [5.55, 0.91, 2.76], "O52": [7.14, 9.53, 10.52], "O53": [0.37, 2.52, 2.69], "O54": [3.06, 2.49, 2.3], "O55": [1.67, 1.81, 4.94], "O56": [3.06, 9.57, 7.16], "O57": [4.23, 8.41, 9.22], "O58": [9.55, 4.16, 8.48], "O59": [0.65, 1.48, 8.7], "O60": [6.38, 8.91, 2.95], "O61": [6.81, 2.74, 1.26], "O62": [6.72, 4.13, 6.52], "O63": [10.72, 6.36, 8.62], "O64": [10.03, 9.71, 7.16], "O65": [10.56, 0.64, 4.26], "O66": [5.64, 3.3, 3.6], "O67": [9.53, 0.35, 8.7], "O68": [9.89, 2.26, 10.39], "O69": [5.4, 6.6, 6.79], "O70": [10.24, 3.08, 4.84], "O71": [0.09, 6.69, 0.47], "O72": [3.58, 10.79, 5.05], "O73": [1.74, 4.45, 3.81], "O74": [1.6, 4.39, 1.21], "O75": [4.9, 5.76, 4.36], "O76": [5.02, 7.88, 0.82], "O77": [7.03, 1.01, 10.4], "O78": [5.64, 9.74, 6.32], "O79": [1.34, 9.96, 3.23], "O80": [2.79, 5.89, 6.1], "O81": [7.24, 5.28, 3.19], "O82": [8.04, 2.07, 3.37], "O83": [2.01, 8.98, 0.83], "O84": [2.08, 7.39, 2.83], "O85": [6.52, 1.31, 5.58], "O86": [2.61, 0.57, 11.25], "O87": [5.05, 5.04, 1.69], "Si88": [5.25, 9.12, 1.88], "Si89": [2.3, 8.94, 2.49], "Si90": [6.4, 2.19, -0.22], "Si91": [9.36, 9.18, 5.72], "Si92": [6.87, 2.55, 6.57], "Si93": [10.62, 1.06, 9.67], "Si94": [9.17, 10.24, 8.44], "Si95": [9.89, 6.4, 1.29], "Si96": [4.51, 7.33, 10.47], "Si97": [6.55, 2.16, 2.81], "Si98": [4.23, 6.52, 5.65], "Si99": [8.6, 9.17, 11.15], "Si100": [6.29, 10.92, 10.55], "Si101": [1.6, 2.76, 8.42], "Si102": [4.32, 3.04, 7.59], "Si103": [1.86, 10.67, 11.04], "Si104": [9.43, 5.71, 7.9], "Si105": [5.65, 4.9, 3.18], "Si106": [0.22, 1.94, 4.24], "Si107": [1.76, 3.46, 2.53], "Si108": [4.1, 9.54, 5.87], "Si109": [2.84, 9.08, 8.69], "Fe110": [8.48, 2.64, 9.01]}}, "gap_in_hse06_ev": 5.88, "gap_in_r2scan_ev": 4.85, "levels": [{"charges": "+2/+1", "above_valence_edge_in_hse06_ev": 0.33, "below_conduction_edge_in_hse06_ev": 5.55, "above_valence_edge_in_r2scan_ev": 0.26}, {"charges": "+1/0", "above_valence_edge_in_hse06_ev": 2.62, "below_conduction_edge_in_hse06_ev": 3.26, "above_valence_edge_in_r2scan_ev": 2.22}, {"charges": "0/−1", "above_valence_edge_in_hse06_ev": 5.06, "below_conduction_edge_in_hse06_ev": 0.81, "above_valence_edge_in_r2scan_ev": 4.02}], "vertical_levels": [{"from_charge": "+2", "to_charge": "+1", "above_valence_edge_in_hse06_ev": 2.14, "below_conduction_edge_in_hse06_ev": 3.74}, {"from_charge": "+1", "to_charge": "0", "above_valence_edge_in_hse06_ev": 3.97, "below_conduction_edge_in_hse06_ev": 1.9}, {"from_charge": "0", "to_charge": "+1", "above_valence_edge_in_hse06_ev": 1.28, "below_conduction_edge_in_hse06_ev": 4.6}, {"from_charge": "−1", "to_charge": "0", "above_valence_edge_in_hse06_ev": 3.13, "below_conduction_edge_in_hse06_ev": 2.75}], "u_by_charge_in_hse06_ev": {"+1": 2.29, "0": 2.45}, "states_in_hse06": [{"charge": "+2", "unpaired_electrons": 4, "carriers": "on or beside the defect", "lowest_of_the_charges_tried_at_fermi_levels": "below 0.33 eV", "formation_energy_in_r2scan_ev": 1.15, "correction_included_in_hse06_ev": 0.92, "bonds_of_the_added_Fe": "O at 1.67, O at 1.80, O at 1.84, O at 1.87 Å", "atoms_with_most_spin": [{"atom": "Fe110", "spin": 3.62}, {"atom": "O37", "spin": 0.15, "from_the_added_atom_angstrom": 1.8, "bonds": "Si at 1.66, Fe at 1.80, Mg at 2.20 Å"}, {"atom": "O48", "spin": 0.14, "from_the_added_atom_angstrom": 1.8, "bonds": "Si at 1.65, Fe at 1.84, Ca at 2.79 Å"}, {"atom": "O68", "spin": 0.12, "from_the_added_atom_angstrom": 1.9, "bonds": "Si at 1.62, Fe at 1.87, Ca at 2.33 Å"}], "other_minima": [{"uncorrected_energy_over_this_in_hse06_ev": 0.37, "unpaired_electrons": 6, "carriers": "some trapped elsewhere in the film"}], "unpaired_electrons_tried_in_either_method": [0, 2, 4, 6], "starts": {"HSE06": 2, "r²SCAN": 22}, "largest_force_ev_per_angstrom": 0.028, "relaxed_positions_of_atoms_that_moved_over_0.15_angstrom": {"Ca4": [7.03, 5.47, 0.74], "Ca5": [0.82, 6.65, 4.33], "Ca6": [3.87, 1.63, 4.48], "Ca7": [9.21, 4.19, 3.3], "Ca8": [6.43, 8.28, 8.14], "Ca9": [11.05, 4.1, 11.03], "Ca11": [7.11, 6.08, 5.33], "Mg12": [8.79, 1.06, 4.91], "Mg13": [4.07, 0.72, 1.56], "Mg14": [10.17, 3.86, 6.78], "Mg16": [6.61, 10.28, 4.31], "Mg17": [11.02, 7.78, 9.45], "Mg19": [6.33, 11.35, 7.47], "Mg20": [6.0, 5.38, 8.15], "O22": [0.29, 11.3, 10.92], "O26": [8.64, 7.92, 6.23], "O29": [9.27, 4.8, 0.94], "O34": [9.35, 5.45, 5.96], "O35": [1.13, 3.78, 7.22], "O37": [8.44, 2.8, 7.64], "O39": [7.73, 10.13, 7.96], "O42": [10.29, 6.35, 2.72], "O43": [8.54, 10.28, 4.92], "O45": [8.74, 7.28, 0.58], "O48": [7.05, 3.3, -1.0], "O49": [7.79, 6.35, 7.97], "O51": [5.69, 0.7, 3.08], "O53": [0.35, 2.65, 2.83], "O54": [3.04, 2.31, 2.45], "O58": [9.95, 4.39, 8.86], "O59": [0.49, 1.67, 8.67], "O61": [6.74, 2.53, 1.37], "O62": [6.58, 4.18, 6.53], "O63": [10.54, 6.76, 7.92], "O64": [10.17, 9.93, 7.08], "O68": [9.72, 2.31, 10.39], "O69": [5.28, 6.71, 6.75], "O70": [10.15, 2.9, 5.09], "O71": [0.12, 6.35, 0.24], "O74": [1.8, 4.32, 1.34], "O78": [5.68, 9.9, 6.18], "O83": [1.89, 9.05, 0.74], "O84": [2.12, 7.4, 2.67], "O85": [7.14, 1.36, 5.98], "Si90": [6.44, 2.04, -0.13], "Si92": [6.97, 2.7, 6.88], "Si93": [10.49, 1.13, 9.59], "Si95": [9.93, 6.27, 1.17], "Si97": [6.57, 2.08, 2.94], "Si104": [9.17, 6.57, 7.14], "Si107": [1.86, 3.41, 2.67], "Fe110": [8.67, 3.42, 9.32]}}, {"charge": "+1", "unpaired_electrons": 5, "carriers": "on or beside the defect", "lowest_of_the_charges_tried_at_fermi_levels": "above 0.33 eV and below 2.62 eV", "formation_energy_in_r2scan_ev": 1.42, "correction_included_in_hse06_ev": 0.3, "bonds_of_the_added_Fe": "O at 1.85, O at 1.85, O at 1.86, O at 1.89 Å", "atoms_with_most_spin": [{"atom": "Fe110", "spin": 4.2}, {"atom": "O58", "spin": 0.2, "from_the_added_atom_angstrom": 1.8, "bonds": "Si at 1.70, Fe at 1.85, Mg at 2.23, Ca at 2.47 Å"}, {"atom": "O37", "spin": 0.19, "from_the_added_atom_angstrom": 1.9, "bonds": "Si at 1.65, Fe at 1.85, Mg at 2.17 Å"}, {"atom": "O48", "spin": 0.16, "from_the_added_atom_angstrom": 1.9, "bonds": "Si at 1.64, Fe at 1.86, Mg at 2.47, Ca at 2.84 Å"}], "unpaired_electrons_tried_in_either_method": [1, 3, 5], "starts": {"HSE06": 1, "r²SCAN": 14}, "largest_force_ev_per_angstrom": 0.017, "relaxed_positions_of_atoms_that_moved_over_0.15_angstrom": {"Ca2": [10.22, 10.14, 3.0], "Ca4": [7.03, 5.46, 0.74], "Ca9": [10.97, 4.21, 10.84], "Mg12": [8.67, 1.01, 4.72], "O34": [9.49, 5.33, 6.25], "O37": [8.45, 2.49, 7.49], "O58": [9.74, 4.45, 8.72], "O59": [0.56, 1.61, 8.66], "O63": [10.72, 6.69, 8.15], "O65": [10.58, 0.57, 4.08], "O67": [9.6, 0.26, 8.57], "O70": [10.09, 2.85, 4.95], "O71": [0.09, 6.48, 0.31], "O85": [6.97, 1.33, 5.79], "Si92": [6.96, 2.6, 6.78], "Si104": [9.42, 5.84, 7.8], "Fe110": [8.56, 3.13, 9.23]}}, {"charge": "0", "unpaired_electrons": 4, "carriers": "on or beside the defect", "lowest_of_the_charges_tried_at_fermi_levels": "above 2.62 eV and below 5.06 eV", "formation_energy_in_r2scan_ev": 3.63, "bonds_of_the_added_Fe": "O at 1.96, O at 1.97, O at 1.97, O at 2.02 Å", "atoms_with_most_spin": [{"atom": "Fe110", "spin": 3.66}], "unpaired_electrons_tried_in_either_method": [0, 2, 4], "starts": {"HSE06": 1, "r²SCAN": 14}, "largest_force_ev_per_angstrom": 0.026, "relaxed_positions_of_atoms_that_moved_over_0.15_angstrom": {"Ca9": [10.92, 4.22, 10.73], "Mg12": [8.65, 1.04, 4.78], "O34": [9.53, 5.36, 6.18], "O37": [8.48, 2.44, 7.29], "O48": [6.88, 3.4, -1.12], "O58": [9.82, 4.41, 8.59], "O63": [10.74, 6.72, 8.11], "O65": [10.57, 0.57, 4.12], "O70": [10.14, 2.9, 4.91], "O71": [0.08, 6.51, 0.29], "O85": [6.84, 1.32, 5.72], "Si92": [6.97, 2.59, 6.73], "Si104": [9.46, 5.81, 7.76], "Fe110": [8.53, 3.06, 9.16]}}, {"charge": "−1", "unpaired_electrons": 3, "carriers": "on or beside the defect", "lowest_of_the_charges_tried_at_fermi_levels": "above 5.06 eV", "formation_energy_in_r2scan_ev": 7.65, "correction_included_in_hse06_ev": 0.15, "bonds_of_the_added_Fe": "O at 1.98, O at 2.03, O at 2.10, O at 2.26, Si at 2.39 Å", "atoms_with_most_spin": [{"atom": "Fe110", "spin": 3.21}, {"atom": "Si92", "spin": -0.21, "from_the_added_atom_angstrom": 2.4, "bonds": "O at 1.62, O at 1.66, O at 1.70, O at 1.86, Fe at 2.39 Å"}], "other_minima": [{"uncorrected_energy_over_this_in_hse06_ev": 0.3, "unpaired_electrons": 3}], "unpaired_electrons_tried_in_either_method": [1, 3, 5], "starts": {"HSE06": 2, "r²SCAN": 21}, "largest_force_ev_per_angstrom": 0.016, "relaxed_positions_of_atoms_that_moved_over_0.15_angstrom": {"Ca1": [3.59, 4.22, 11.01], "Ca3": [2.02, 5.84, 8.25], "Ca9": [10.82, 4.19, 10.6], "Ca11": [7.4, 5.91, 5.54], "O22": [0.33, 11.24, 10.8], "O32": [5.53, 2.01, 7.83], "O36": [9.4, 9.8, 1.26], "O37": [8.75, 2.34, 6.69], "O39": [7.62, 10.13, 8.1], "O48": [6.91, 3.42, -1.09], "O52": [7.19, 9.56, 10.69], "O53": [0.48, 2.46, 2.61], "O58": [9.73, 4.31, 8.47], "O59": [0.52, 1.62, 8.54], "O62": [6.71, 4.04, 6.73], "O63": [10.73, 6.6, 8.34], "O64": [9.97, 9.49, 7.17], "O67": [9.59, 0.22, 8.51], "O68": [9.75, 2.22, 10.27], "O70": [10.52, 3.36, 4.71], "O71": [0.11, 6.56, 0.39], "O73": [1.88, 4.45, 3.71], "O83": [1.92, 9.13, 0.82], "O85": [6.7, 1.22, 5.87], "Si92": [7.06, 2.47, 6.89], "Si93": [10.52, 1.09, 9.49], "Fe110": [8.38, 2.91, 8.84]}}], "notes_on_the_results": {"warnings": ["HSE06 often shares a hole between two O in silica, as at five of our six sites of Al there, where spin resonance finds it on one."]}}